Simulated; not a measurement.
{"formula": "Li4RuH6", "space_group": "R-3c", "property": "dielectric response", "method": {"name": "r²SCAN perturbation theory, at 0 K", "program": "dft", "known_error": "In our tests against measurements, in r²SCAN, electronic permittivities under 5, in transition metals' compounds, were typically 10% off (4 crystals), and static ones under 20 were 4% off (85, mostly measured at room temperature)."}, "notes": ["The indices and the reflectance, at normal incidence, hold well below the gap and above the vibrations, and the polarisability is by Clausius and Mossotti's relation. A single permittivity is a mean over directions, and the single index and the reflectance follow from the mean electronic permittivity. The principal indices are listed lowest first, and the birefringence is their spread.", "Tensors have x along a and y in the plane of a and b, and a Born tensor is that of the atom at its site's listed position, with a row for each direction of the field. An element's sites are numbered in the structure's order.", "The listed frequencies are harmonic, at Γ and transverse, with each degenerate set given once. Stability away from Γ wasn't calculated.", "The remaining notes are on the crystal's structure and ground state.", "The gap in r²SCAN is typically 20 to 30% too narrow, by our tests."], "values": {"static_permittivity": 13.5, "electronic_permittivity": 4.14, "ionic_permittivity": 9.37, "refractive_index": 2.03, "principal_refractive_indices": [2.023, 2.023, 2.057], "birefringence": 0.034, "reflectance_below_the_gap": 0.116, "electronic_polarisability_Å3_per_formula_unit": 11.5, "static_permittivity_tensor": [[14.2, 0, 0], [0, 14.2, 0], [0, 0, 12.2]], "electronic_permittivity_tensor": [[4.09, 0, 0], [0, 4.09, 0], [0, 0, 4.23]], "born_charges_e": [{"site": "Li1", "mean": 0.91, "tensor": [[0.69, 0, 0], [0, 0.69, 0], [0, 0, 1.36]]}, {"site": "Li2", "mean": 1.1, "tensor": [[1.09, 0, 0], [0, 1.23, 0.2], [0, 0.17, 0.97]]}, {"site": "Ru", "mean": -1.86, "tensor": [[-1.96, -0.16, 0], [0.16, -1.96, 0], [0, 0, -1.66]]}, {"site": "H", "mean": -0.39, "tensor": [[-0.05, 0.3, -0.22], [0.23, -0.68, 0.52], [-0.18, 0.57, -0.44]]}], "infrared_active_frequencies_cm-1": [155, 177, 199, 219, 326, 370, 409, 540, 736, 778, 788, 831, 842, 859, 1462, 1472, 1531], "permittivity_that_each_adds": [1.15, 3.23, 2.16, 1.28, 0.0, 0.04, 0.63, 0.21, 0.0, 0.0, 0.01, 0.0, 0.01, 0.0, 0.26, 0.23, 0.17], "other_optical_frequencies_cm-1": [149, 168, 176, 214, 214, 281, 380, 401, 404, 440, 466, 506, 514, 545, 759, 799, 821, 829, 840, 874, 1529, 1822, 1836, 1837, 1846], "highest_polar_longitudinal_frequency_cm-1": 1617}, "structure": {"cell": {"a": 8.108, "c": 9.894}, "sites": [["Li", "6a", 0, 0, 0.25], ["Li", "18e", 0.3851, 0, 0.25], ["Ru", "6b", 0, 0, 0], ["H", "36f", 0.0414, 0.1886, 0.3999]], "relaxed_in": "r²SCAN", "starting_structure": "a calculated one from the Materials Project"}, "ground_state": {"method": "r²SCAN", "program": "dft", "energy_above_hull_meV_per_atom": 0, "magnetic_order": "none"}, "notes_on_the_results": {"notes": ["Of the 9.37 that the ions add to the mean permittivity, 3.23 comes from the vibration at 177 cm⁻¹ (kinetic energy 51% Li and 47% Ru), 2.16 from that at 199 cm⁻¹ (85% Li and 15% Ru) and 1.28 from that at 219 cm⁻¹ (89% Li and 11% Ru). The lowest vibration that adds 0.1 or more is at 155 cm⁻¹ (53% Ru and 45% Li), and adds 1.15. The polar vibrations' mean frequency, weighted by what each adds and taken over inverse squares, is 199 cm⁻¹.", "The lowest optical vibration's kinetic energy is 100% Li, and the highest one's 100% H.", "The structure's symmetry forbids piezoelectricity."]}, "run_times": {"this_property": ["r²SCAN DFPT Γ-point phonons, permittivity and Born charges with their ground state (22 atoms, 108 k-points, further k-points of its own for the field's response): 12 s on 16 vCPUs (AMD EPYC)."]}}